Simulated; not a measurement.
{"formula": "Y3Ru3Zn", "space_group": "Cmcm", "property": "optical response and colour of a metal", "method": {"name": "r²SCAN", "program": "dft", "known_error": "In our tests on 21 metals, its reflectance near 633 nm missed the measured one by 4 percentage points in the median, but by 19 to 28 in copper, TiN and AuAl₂, and in an earlier test by 38 in VN."}, "notes": ["The spectrum is that of independent particles, without local fields or spin–orbit coupling. The free electrons' damping isn't calculated, but taken as 0.1 eV. The transitions between bands are smeared by 0.1 eV, and their lifetimes, which would smooth peaks and dips, are left out.", "A reflectance is a flat surface's at normal incidence, and the colour is that of its mirror reflection in daylight. They and ε are means over polarisations. The film is free-standing and has that mean ε, and the sunlight is AM1.5G. The sphere is far smaller than the wavelength, and a value for a range is a mean over photon energy.", "The lowest plasmon is taken as the first energy at which ε₁ rises through zero with an ε₂ under 2, or under 5 if that zero is sharp. The strongest peak of energy loss can lie far higher. Over 8 eV ε₁ often grazes zero, so the plasmon can be many eV wide, and another zero could have counted. Its energy hasn't been tested against measurement."], "values": {"unscreened_plasma_energy_of_free_electrons_eV": 3.02, "least_unscreened_plasma_energy_over_polarisations_eV": 2.71, "polarisation_of_plasmon_and_onset": "along a", "lowest_plasmon_eV": 12.16, "interband_onset_eV": null, "reflectance_percent": {"450 nm": 53, "550 nm": 56, "633 nm": 58, "650 nm": 58}, "permittivity_at_633_nm": {"ε1": -2.0, "ε2": 24}, "interband_ε2": {"0.5 eV": 57, "0.75 eV": 40, "1 eV": 38, "1.25 eV": 34, "1.5 eV": 27, "2 eV": 23, "3 eV": 15, "5 eV": 6.8}, "plasmonic_quality_−ε1/ε2_at_633_nm": 0.08, "colour_CIELAB": {"L*": 79, "a*": 1, "b*": 3, "C*": 3}, "sunlight_absorbed_by_an_opaque_piece_percent": 42, "daylight_through_a_10_nm_film_percent": 21, "width_of_hyperbolic_range_eV": 0.0, "absorption_of_a_small_sphere_in_water_um2_per_um3": {"400 to 700 nm": 14, "700 to 1350 nm": 4.4}, "mean_interband_ε2_from_800_to_2500_nm": 38}, "structure": {"cell": {"a": 4.342, "b": 10.157, "c": 13.102}, "sites": [["Y", "4c", 0, 0.0008, 0.25], ["Y", "8f", 0, 0.2904, 0.1046], ["Ru", "4c", 0, 0.7022, 0.25], ["Ru", "8f", 0, 0.4215, 0.5913], ["Zn", "4a", 0, 0, 0]], "relaxed_in": "r²SCAN", "starting_structure": "a calculated one from the Alexandria database"}, "ground_state": {"method": "r²SCAN", "program": "dft", "energy_above_hull_meV_per_atom": 15, "magnetic_order": "none"}, "notes_on_the_results": {"notes": ["The free electrons' plasma energy is 3.02 eV (3.4 along a, 2.9 along b and 2.7 along c). The plasmon is given for light polarised along a, where the crystal conducts best. That polarisation's ε₁ first rises through zero at 0.76 eV, but with an ε₂ of 40 that is too damped to count as a plasmon. The lowest zero that is sharp, or has little loss, is the plasmon at 12.16 eV.", "For light polarised along a, the ε₂ of the transitions between bands is already over 1 at 0.3 eV, the lowest energy that is looked at, so no onset is given. A clear window, in which it stays under 1 just above the plasmon, is looked for only where the plasmon lies under 5 eV.", "At 633 nm, by axis, ε is −3.9 + 24i along a, 2.8 + 22i along b and −4.9 + 27i along c. Depending on the polarisation, it reflects 60% along a, 53% along b and 62% along c, a contrast of 9 points.", "The absorption of a small sphere of it in water has no strong, clear peak between 0.5 and 5 eV, but rises to 78 μm² per μm³ by 5 eV. The sphere's plasmon needs ε₁ near −3.5 and a small ε₂.", "From 1.75 eV to 2.61 eV, ε₁ is negative for one polarisation and positive for another, and that is the widest of several such stretches. But to count as hyperbolic it has to be larger in size than ε₂ in both, and no such range is 0.05 eV wide. Within that stretch it comes nearest at 2.12 eV, where ε is −5.2 + 19i along a, 4.1 + 21i along b and −4.3 + 23i along c."]}, "run_times": {"this_property": ["r²SCAN single point with independent-particle optics (14 atoms, 240 k-points, 120-point k-mesh for the optics, 237 bands, k·p interpolation between the k-points): 5.3 min on 4 vCPUs (AMD EPYC)."]}}